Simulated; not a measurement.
{"material": "amorphous SiO₂/largely crystalline HfO₂ with an oxide layer of 50% Al and 50% Sc", "family": "dipole layers between amorphous silica and largely crystalline hafnia", "design": {"dopant": "Sc", "codopant": "Al", "share": 50}, "added_cations_1e14_per_cm2": {"Al": 3.63, "Sc": 3.63}, "method": "Learned potentials made this structure. NEP89 quenched the two films, and PET-MAD relaxed them, and then, with every mass set to 25 u, melted the middle of the stack at 5000 K, held it at 3200 K for 4.5 ps, cooled it to 1400 K in 9 ps and then to 100 K, and relaxed it. r²SCAN at 500 eV (PAW, Γ point, dipole correction) then relaxed it for up to 12 steps, towards 0.12 eV/Å. Atoms tagged 0 stayed where the potentials put them, and those tagged 2 moved as one body. The undoped stacks' and crystalline oxides' values were calculated beforehand in the DFT code, with the same PAW files. A threshold shift is the vacuum step of a blank, which is the same stack with a layer of HfO₂, less this stack's.", "check_against_measurements": "This method missed its check: for six elements, differences between mean shifts were 0.32 V off, where 0.25 was allowed and predicting no change gives 0.44. That supports a large change's direction, and not its size. The other quantities are unchecked. Measured with Al alone, in other stacks: +40 mV for each 10¹⁴/cm² (Suarez-Segovia et al., IEEE Electron Device Letters), and +0.12 V for 0.56 nm of its oxide (Zheng et al., IEEE Transactions on Electron Devices, 2022). Measured with Sc alone, in other stacks: −0.05 V for a whole film of its oxide, with fixed charge taken out (Adachi et al., ECS Transactions 11(4), 157, 2007).", "limits": "There is no silicon channel, gate metal or fixed charge, and the layer was put at the interface by hand. The potentials have no explicit long-range electrostatics. PET-MAD's energies favour large dipoles more than r²SCAN's do, so it probably exaggerates differences between layers. The slab's free faces can set its gap. The melt's height is fixed by an assumed volume for each oxide, which the added thickness mostly repeats.", "note": "This is one small glass. Its step scatters from glass to glass by 0.6 to 1.2 V, depending on the layer, so only the mean of many is a prediction. A state's shares are as the DFT code divides it among the atoms, and another division would give other shares.", "zero_of_the_shifts": "The blank only adds HfO₂ to HfO₂, which should shift nothing, yet its vacuum step lies 0.26 ± 0.05 V from that of the stack with no layer, for an unknown cause. So the zero of these shifts is unsure by about that much, and those from the blank were mostly more negative than the measured ones. This layer's mean shift is negative from the blank and positive from the stack with no layer, so the calculation doesn't show which way it moves a threshold.", "threshold_shift_of_all_cells_V": {"mean": -0.108, "standard_error": 0.071, "cells": 127, "mean_from_the_stack_with_no_layer": 0.156}, "r2SCAN": {"vacuum_step_hafnia_less_silica_eV": -1.33, "slab_gap_eV": 3.895, "highest_filled_state_shares": {"O": 0.95, "Si": 0.0, "Hf": 0.03, "Al": 0.01, "Sc": 0.01}, "lowest_empty_state_shares": {"O": 0.4, "Si": 0.0, "Hf": 0.6, "Al": 0.0, "Sc": 0.0}, "threshold_shift_V": 0.783, "largest_force_left_eV_per_angstrom": 0.271, "dopants": {"Al": {"effective_coordination_number": 4.36, "oxygen_bond_angstrom": 1.795, "share_of_its_oxygens_on_Si": 0.31, "share_of_its_oxygens_on_Hf": 0.44}, "Sc": {"effective_coordination_number": 3.85, "oxygen_bond_angstrom": 2.016, "share_of_its_oxygens_on_Si": 0.24, "share_of_its_oxygens_on_Hf": 0.53}}, "Si_O_Si_bridges": 46, "oxygens_on_one_Si": 5, "O_O_bonds": 0}, "structure_from_the_learned_potentials": {"cell_angstrom": [10.5, 10.5, 29.0], "elements": "O O Si Si O O O O O Si O O O Si Si Si O O Si O Si O O Si O Si O Si O O O O O O O Si Si O Si O Si Si Si O O O Si Si O Si O O O O Si O O Si O O O O O O Si O O O O O Si O Hf O O O O Hf Hf Hf O O O O O Hf O Hf O Hf O O O O Hf Hf O O Hf O O O Hf Hf Hf O O O O Hf O O Hf O O Hf Hf O O O O O O O O Hf O Hf O O O O Hf O O O Hf Hf O Hf O O Hf O Al O O O O Sc O O O Sc Al O Al O O Al O O Sc Sc", "tags": "01011100010100111110101100111011011000000010000101000001101110110101001122121222111121212111222212121112122211222112112212211112111212212221121211111111111111111111", "positions_angstrom": [[4.548, 9.423, 6.46], [9.908, 3.538, 9.463], [1.286, 8.733, 9.07], [0.694, 2.641, 9.879], [4.074, 1.893, 13.481], [4.508, 10.114, 9.576], [8.358, 1.677, 8.631], [8.595, 7.397, 7.924], [8.01, 4.345, 7.736], [4.433, 6.322, 10.457], [7.079, 8.586, 5.971], [0.37, 1.652, 11.094], [4.397, 6.359, 8.847], [4.321, 5.8, 7.351], [5.273, 9.39, 10.8], [3.444, 0.658, 12.614], [8.795, 8.409, 10.311], [8.064, 5.232, 12.468], [9.532, 5.742, 11.791], [0.946, 1.65, 8.613], [9.363, 7.245, 9.368], [2.76, 8.645, 8.382], [5.947, 1.575, 9.864], [4.178, 3.514, 13.72], [8.089, 6.135, 5.745], [7.242, 4.876, 6.391], [6.839, 9.657, 11.009], [4.335, 1.255, 9.741], [4.529, 9.943, 12.153], [6.336, 0.711, 5.489], [4.729, 7.851, 11.006], [2.967, 5.894, 11.044], [6.229, 2.314, 7.528], [7.857, 8.532, 13.095], [2.902, 4.112, 12.851], [0.662, 1.818, 7.002], [0.393, 9.435, 6.395], [3.767, 2.085, 8.463], [6.037, 2.273, 5.93], [2.039, 2.406, 6.426], [8.977, 3.139, 8.2], [6.831, 1.205, 8.529], [0.528, 0.113, 11.501], [0.237, 0.528, 6.096], [6.647, 10.227, 7.908], [4.456, 2.57, 5.79], [3.451, 2.866, 7.045], [8.295, 9.125, 11.68], [1.895, 8.942, 5.953], [2.031, 4.625, 11.572], [9.952, 2.892, 6.917], [6.951, 3.549, 5.419], [3.434, 4.455, 7.327], [9.718, 8.455, 5.802], [8.378, 7.651, 6.337], [3.443, 1.418, 11.085], [1.932, 3.61, 10.29], [3.227, 8.516, 6.808], [1.723, 0.188, 12.703], [0.435, 4.832, 11.936], [3.49, 10.192, 14.135], [3.613, 6.975, 6.48], [5.627, 4.066, 13.176], [5.703, 5.508, 11.057], [6.135, 9.835, 6.41], [9.096, 5.894, 10.216], [0.512, 7.299, 9.246], [10.072, 7.13, 12.389], [0.296, 9.447, 8.008], [5.799, 5.492, 6.785], [6.407, 5.352, 12.547], [1.255, 9.611, 10.432], [1.438, 0.122, 22.051], [5.273, 8.876, 21.572], [8.273, 10.472, 16.923], [0.07, 0.125, 23.524], [0.943, 7.123, 19.894], [9.275, 1.871, 23.152], [1.437, 7.122, 22.05], [9.275, 8.87, 23.154], [0.706, 5.719, 17.762], [6.755, 2.073, 17.86], [4.034, 0.188, 19.392], [8.62, 8.47, 18.814], [5.318, 7.124, 23.53], [7.309, 7.183, 17.866], [8.13, 0.121, 23.58], [4.825, 5.301, 19.366], [2.55, 1.872, 21.768], [10.379, 5.201, 19.473], [4.089, 3.341, 18.965], [3.983, 1.272, 16.964], [0.071, 7.124, 23.525], [8.13, 3.622, 23.579], [4.022, 8.87, 23.155], [6.687, 7.122, 22.056], [5.951, 6.656, 13.456], [0.023, 5.377, 21.567], [2.506, 0.05, 17.847], [7.798, 1.872, 21.768], [7.667, 7.307, 15.942], [1.588, 1.864, 18.03], [7.595, 3.948, 18.23], [1.438, 3.622, 22.051], [4.902, 8.785, 19.425], [8.129, 7.121, 23.581], [5.318, 0.123, 23.529], [7.799, 5.373, 21.767], [5.541, 8.844, 14.822], [5.316, 1.787, 19.328], [7.801, 8.871, 21.768], [5.319, 3.623, 23.53], [4.022, 5.371, 23.156], [1.316, 0.062, 19.903], [1.194, 3.702, 19.989], [4.023, 1.87, 23.157], [7.977, 1.729, 15.967], [3.686, 7.032, 19.721], [0.023, 8.876, 21.568], [5.272, 5.376, 21.573], [3.356, 5.398, 17.778], [0.07, 3.623, 23.523], [2.877, 3.622, 23.579], [6.242, 7.099, 19.834], [1.688, 10.408, 15.969], [0.231, 1.903, 19.467], [6.422, 3.673, 19.945], [6.687, 0.121, 22.057], [6.609, 0.118, 19.91], [8.611, 5.754, 18.64], [6.152, 5.392, 17.837], [2.878, 0.121, 23.579], [2.276, 7.06, 18.231], [0.023, 1.876, 21.566], [2.551, 8.872, 21.764], [9.344, 0.365, 19.247], [9.274, 5.371, 23.153], [6.686, 3.622, 22.056], [5.271, 1.877, 21.572], [3.083, 3.357, 16.991], [3.502, 8.671, 17.811], [2.877, 7.121, 23.578], [10.386, 9.057, 19.501], [2.55, 5.372, 21.766], [7.746, 10.098, 18.583], [1.45, 3.612, 16.06], [6.479, 1.304, 14.851], [2.29, 7.941, 13.768], [4.112, 3.718, 15.312], [4.265, 8.236, 13.446], [8.493, 3.689, 16.422], [0.126, 8.999, 14.454], [0.918, 8.861, 17.833], [10.13, 10.075, 16.022], [0.509, 7.38, 13.845], [9.551, 10.157, 11.946], [1.803, 9.654, 14.354], [0.205, 6.076, 14.882], [9.658, 1.229, 15.163], [6.972, 7.839, 14.435], [9.343, 3.364, 19.119], [6.264, 8.989, 17.966], [4.98, 0.301, 15.395], [10.408, 4.721, 16.105]]}, "structure_after_r2SCAN": {"cell_angstrom": [10.5, 10.5, 29.0], "elements": "O O Si Si O O O O O Si O O O Si Si Si O O Si O Si O O Si O Si O Si O O O O O O O Si Si O Si O Si Si Si O O O Si Si O Si O O O O Si O O Si O O O O O O Si O O O O O Si O Hf O O O O Hf Hf Hf O O O O O Hf O Hf O Hf O O O O Hf Hf O O Hf O O O Hf Hf Hf O O O O Hf O O Hf O O Hf Hf O O O O O O O O Hf O Hf O O O O Hf O O O Hf Hf O Hf O O Hf O Al O O O O Sc O O O Sc Al O Al O O Al O O Sc Sc", "tags": "01011100010100111110101100111011011000000010000101000001101110110101001122121222111121212111222212121112122211222112112212211112111212212221121211111111111111111111", "positions_angstrom": [[4.548, 9.423, 6.46], [9.903, 3.531, 9.467], [1.286, 8.733, 9.07], [0.701, 2.648, 9.873], [3.875, 1.948, 13.445], [4.5, 10.104, 9.57], [8.358, 1.677, 8.631], [8.595, 7.397, 7.924], [8.01, 4.345, 7.736], [4.411, 6.315, 10.445], [7.079, 8.586, 5.971], [0.403, 1.667, 11.101], [4.397, 6.359, 8.847], [4.321, 5.8, 7.351], [5.257, 9.39, 10.8], [3.432, 0.642, 12.63], [8.766, 8.437, 10.249], [8.03, 5.166, 12.395], [9.483, 5.733, 11.724], [0.946, 1.65, 8.613], [9.361, 7.252, 9.354], [2.76, 8.645, 8.382], [5.943, 1.575, 9.858], [4.09, 3.524, 13.67], [8.089, 6.135, 5.745], [7.242, 4.876, 6.391], [6.82, 9.682, 10.976], [4.331, 1.248, 9.738], [4.509, 9.921, 12.16], [6.336, 0.711, 5.489], [4.75, 7.833, 11.004], [2.916, 5.963, 11.0], [6.229, 2.314, 7.528], [7.819, 8.538, 13.028], [2.872, 4.219, 12.804], [0.662, 1.818, 7.002], [0.393, 9.435, 6.395], [3.767, 2.085, 8.463], [6.037, 2.273, 5.93], [2.039, 2.406, 6.426], [8.977, 3.139, 8.2], [6.831, 1.205, 8.529], [0.527, 0.12, 11.485], [0.237, 0.528, 6.096], [6.647, 10.227, 7.908], [4.456, 2.57, 5.79], [3.451, 2.866, 7.045], [8.277, 9.143, 11.622], [1.895, 8.942, 5.953], [1.996, 4.677, 11.521], [9.952, 2.892, 6.917], [6.951, 3.549, 5.419], [3.434, 4.455, 7.327], [9.718, 8.455, 5.802], [8.378, 7.651, 6.337], [3.439, 1.387, 11.074], [1.93, 3.637, 10.262], [3.227, 8.516, 6.808], [1.725, 0.162, 12.682], [0.399, 4.856, 11.878], [3.479, 10.137, 14.181], [3.613, 6.975, 6.48], [5.598, 3.98, 13.155], [5.629, 5.409, 11.01], [6.135, 9.835, 6.41], [9.039, 5.889, 10.156], [0.512, 7.299, 9.246], [9.999, 7.164, 12.24], [0.296, 9.447, 8.008], [5.799, 5.492, 6.785], [6.368, 5.256, 12.48], [1.257, 9.611, 10.427], [1.067, 0.237, 21.76], [4.902, 8.992, 21.281], [8.094, 10.622, 16.682], [-0.301, 0.241, 23.233], [0.606, 7.24, 19.601], [8.904, 1.987, 22.861], [1.066, 7.237, 21.759], [8.904, 8.986, 22.863], [0.379, 5.831, 17.486], [6.48, 2.131, 17.595], [3.642, 0.223, 19.293], [8.245, 8.619, 18.584], [4.947, 7.24, 23.239], [7.019, 7.284, 17.629], [7.759, 0.237, 23.289], [4.49, 5.409, 19.087], [2.179, 1.987, 21.477], [10.046, 5.324, 19.184], [3.718, 3.481, 18.777], [3.817, 1.356, 17.044], [-0.3, 7.24, 23.234], [7.759, 3.738, 23.288], [3.651, 8.986, 22.864], [6.316, 7.238, 21.766], [5.928, 6.574, 13.343], [-0.348, 5.493, 21.276], [2.174, 0.176, 17.725], [7.427, 1.988, 21.477], [7.648, 7.285, 15.788], [1.27, 1.992, 17.787], [7.243, 4.043, 17.922], [1.066, 3.738, 21.76], [4.59, 8.911, 19.148], [7.758, 7.236, 23.29], [4.947, 0.239, 23.238], [7.428, 5.488, 21.476], [5.448, 8.617, 14.775], [4.91, 1.854, 18.958], [7.43, 8.987, 21.477], [4.948, 3.739, 23.24], [3.651, 5.487, 22.866], [0.954, 0.176, 19.612], [0.834, 3.818, 19.708], [3.652, 1.986, 22.866], [7.629, 1.796, 15.66], [3.349, 7.178, 19.413], [-0.348, 8.992, 21.277], [4.901, 5.492, 21.282], [3.019, 5.507, 17.511], [-0.301, 3.739, 23.232], [2.506, 3.738, 23.288], [5.909, 7.26, 19.541], [1.47, 10.616, 15.79], [-0.131, 2.036, 19.188], [6.073, 3.784, 19.632], [6.316, 0.236, 21.766], [6.23, 0.2, 19.602], [8.248, 5.858, 18.435], [5.817, 5.525, 17.556], [2.507, 0.237, 23.288], [1.948, 7.191, 17.934], [-0.348, 1.992, 21.275], [2.18, 8.988, 21.473], [8.99, 0.487, 19.046], [8.903, 5.487, 22.862], [6.315, 3.738, 21.766], [4.9, 1.993, 21.282], [2.762, 3.474, 16.798], [3.227, 8.82, 17.471], [2.506, 7.237, 23.287], [10.036, 9.166, 19.221], [2.179, 5.488, 21.475], [7.44, 10.271, 18.311], [1.163, 3.702, 15.809], [6.076, 1.057, 14.822], [2.19, 7.934, 13.736], [3.964, 3.804, 15.247], [4.162, 8.188, 13.382], [8.115, 3.783, 16.105], [0.05, 9.064, 14.301], [0.612, 8.972, 17.577], [9.916, 10.289, 15.701], [0.404, 7.444, 13.705], [9.528, 10.183, 11.883], [1.753, 9.675, 14.307], [-0.026, 6.133, 14.672], [9.296, 1.351, 14.784], [6.922, 7.749, 14.288], [9.035, 3.483, 18.729], [5.92, 9.198, 17.571], [4.906, -0.133, 15.703], [10.084, 4.768, 15.838]]}, "run_times": ["melt and quench of 2 cells with the learned potential PET-MAD, 64 runs (164 atoms): 2,060 to 5,225 s each on 4 vCPUs (AMD EPYC, Intel Xeon).", "r²SCAN relaxation, 128 runs (164 atoms): 98 to 963 s each on 16 vCPUs (AMD EPYC, Intel Xeon).", "HSE06 single point, 4 runs (164 atoms): 377 to 1,376 s each on 16 vCPUs (AMD EPYC, Intel Xeon)."]}